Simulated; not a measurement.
{"formula": "MgIn2SnAs4", "space_group": "I-42m", "property": "point defect", "of": {"defect": "Al on Mg's site"}, "method": {"name": "HSE06 supercell at one k-point, with the atoms held where r²SCAN+rVV10 left them after a search in PBEsol, and corrected for its size", "program": "VASP 6.6.1, with our DFT code for the band gap and the permittivities, and pydefect 0.10.1 for the correction", "known_error": "Twenty donors' levels were 0.13 eV from measured ones on average, but the eight deeper than 0.1 eV were 0.3 off and the worst 1.2."}, "notes": ["Charges from +1 to −1 were calculated, in a supercell of 48 atoms whose images lie 11.3 Å apart. There, at one mean-value k-point, away from Γ, VASP relaxed eleven defect structures with PBEsol, and then, with r²SCAN+rVV10, the best at each charge that the defect held. A relaxation stops, often at its first step in the second functional, once it is predicted to gain under 4 meV more in the first or 8 meV in the second, and that gain is counted. One that runs out of steps may have up to 50 meV left. The size correction (after Kumagai and Oba) uses a static permittivity of 13.5 to 13.7 by axis.", "Only the nearest neighbours are listed, so longer bonds may be left out.", "A shallow level's depth isn't the hybrid's own, since the model takes its mass and permittivity from the study in r²SCAN."], "caution": "Some of these results are doubtful; see the notes after them.", "structure": {"cell": {"a": 6.075, "c": 12.02}, "sites": [["Mg", "2a", 0, 0, 0], ["In", "4d", 0, 0.5, 0.25], ["Sn", "2b", 0, 0, 0.5], ["As", "8i", 0.2493, 0.2493, 0.1229]], "relaxed_in": "r²SCAN+rVV10", "starting_structure": "a calculated one, made by putting other elements into a structure from the Materials Project or the Crystallography Open Database and relaxing it with the learned potential PET-OMat"}, "values": {"host_band_gap_eV": 0.92, "stable_charges": [1, 0], "transition_levels": [{"charges": "+1/0", "above_valence_band_eV": 0.92, "below_conduction_band_eV": 0.0, "kind": "shallow donor"}]}, "ground_state": {"method": "r²SCAN+rVV10", "program": "our DFT code", "energy_above_hull_meV_per_atom": 0, "magnetic_order": "none"}, "notes_on_the_results": {"notes": ["VASP then ran HSE06 on two of the defect's structures and on the perfect cell, with the atoms held. Those are the states that were stable in r²SCAN or might become so, and the hybrid hasn't tested any other charge. The valence-band top is the perfect cell's highest level, moved by r²SCAN's step from its k-point to the true top, and the gap of 0.9 eV is HSE06's by our DFT code. These values leave out spin–orbit coupling, which narrows the ground state's gap by 0.10 eV.", "As the Fermi level rises through the gap, the defect's charge goes from +1 to 0. (+1/0) is shallow: no deeper state of its electron was found, and a hydrogen-like model with a calculated band mass of 0.077 free-electron masses binds it by under 0.01 eV. No negative state was found to be stable in the gap.", "Counting from the valence-band top, the study from r²SCAN+rVV10's energies, in the same gap, has (+1/0) shallow, under 0.01 eV from the conduction-band bottom by a hydrogen-like model.", "At a charge of +1, it has 4 As at 2.50 Å, where Mg had 4 As at 2.60 Å.", "At a charge of −1 the extra electrons spread widely from each of the search's usual starting structures that settled in PBEsol, whose conduction band lies too low. So four distorted starting structures were relaxed again at a k-point where that band lies 0.29 eV higher. None gave a settled structure with those electrons localised in the gap. A DX centre isn't ruled out.", "The remaining notes are on the crystal's structure and ground state.", "At its size, the gap in r²SCAN+rVV10 is typically 20 to 40% too narrow, by our tests, and can be under half the real one."]}, "run_times": {"this_property": ["Our DFT code, r²SCAN single point, 2 runs (8 atoms): 7 s (75 k-points) and 7 s (200 k-points) on 4 vCPUs.", "Our DFT code, r²SCAN single point with band energies, 3 runs (8 atoms): from 8 s (5×5×5 k-mesh, bands at 3 k-points) to 20 s (5×5×5 k-mesh, bands at 70 k-points) on 4 vCPUs, summing to 36 s.", "Our DFT code, HSE06 single point (8 atoms, 75 k-points): 20 s on 16 vCPUs (AMD EPYC).", "Our DFT code, r²SCAN DFPT Γ-point phonons, permittivity and Born charges with their ground state (8 atoms, 200 k-points, further k-points of its own for the field's response): 6 s on one H100 GPU.", "pydefect, finite-size charge corrections, 11 runs: 2 s each on 4 vCPUs (AMD EPYC), summing to 22 s.", "Its runs, timed or not, include those on the perfect crystal, and the semilocal search for the defect's structures."]}}